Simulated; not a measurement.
{"formula": "Cu2ZnSnSeS3", "space_group": "P1", "property": "orbital make-up of the electronic states", "method": {"name": "r²SCAN, with Löwdin's projections of the states", "program": "our DFT code", "known_error": "In our tests on 61 crystals, our DFT code and VASP agreed within 0.05 eV on a centre and 1 point on a share nine times in ten, but another choice of orbitals often changes a share by 10 to 60% of itself, and typically moves a centre by 0.1 eV, or by 0.3 for an early metal's d and 0.7 for a metal's p."}, "notes": ["Our DFT code projects the states on free atoms' orbitals, made orthogonal by Löwdin's method, and our own script averages over energy, so counts and shares are approximate.", "A shell's centre is the mean energy of the middle 80% of its filled states, over all its element's atoms, and its marks are the means around their 10% and 90% points. Its count includes its share of the bonds, so a formally empty shell has one too.", "In our tests against measurement (in arXiv:1505.05245 and arXiv:2007.11150), r²SCAN put the d states of Zn and Cd 1.6 to 3.2 eV too high.", "Energies are from the valence-band top, and states are counted down to −12 eV, or −17 for Zn 3d, Sn 5s, Sn 5p, Se 4p and S 3p. A shell may have gaps between its marks, so its centre is a mean and needn't be a level. Weight in a distant band can pull a mark far out, and the centre too.", "The shares of the highest filled and the lowest empty state are means over any states that are degenerate with them. Those within 0.3 eV can differ, since a flatter band nearby can outweigh that state.", "The rest of the states lies in shells that aren't named, such as most elements' outer s, or in no orbital, as between the atoms. At the lowest empty state it is so large that the named shells are a poor description. Most metals' empty p shells aren't projected on, so their neighbours' counts and shares take in part of that weight.", "These states are calculated without spin–orbit coupling, which would split Se 4p and Sn 5p.", "The remaining notes are on the crystal's structure and ground state.", "r²SCAN puts Cu's and Ag's filled d levels too high, so such a compound's gap is typically 0.6 to 1.1 eV too narrow, and can close."], "structure": {"cell": {"a": 5.485, "b": 5.48, "c": 6.722, "alpha": 114.15, "beta": 114.22, "gamma": 89.86}, "sites": [["Cu", "1a", 0, 0, 0], ["Cu", "1a", 0.2061, 0.736, 0.4712], ["Zn", "1a", 0.4731, 0.5181, 0.9918], ["Sn", "1a", 0.731, 0.2603, 0.4846], ["Se", "1a", 0.5978, 0.1153, 0.7469], ["S", "1a", 0.1144, 0.6498, 0.7428], ["S", "1a", 0.3363, 0.3845, 0.2276], ["S", "1a", 0.8603, 0.8704, 0.2273]], "relaxed_in": "r²SCAN", "starting_structure": "a calculated one from the Materials Project"}, "values": {"filled_shells": {"Cu 3d": {"electrons_per_atom": 9.8, "centre_eV": -1.88, "lower_mark_eV": -3.9, "upper_mark_eV": -0.8}, "Zn 3d": {"electrons_per_atom": 10.0, "centre_eV": -7.38, "lower_mark_eV": -7.6, "upper_mark_eV": -6.6}, "Sn 5s": {"electrons_per_atom": 1.3, "centre_eV": -9.01, "lower_mark_eV": -14.7, "upper_mark_eV": -4.3}, "Sn 5p": {"electrons_per_atom": 2.0, "centre_eV": null, "lower_mark_eV": null, "upper_mark_eV": -2.1}, "Se 4p": {"electrons_per_atom": 4.8, "centre_eV": -3.64, "lower_mark_eV": -6.3, "upper_mark_eV": -0.9}, "S 3p": {"electrons_per_atom": 4.9, "centre_eV": -4.2, "lower_mark_eV": -6.7, "upper_mark_eV": -1.2}}, "shares_within_0.3_eV_of_the_valence_band_top_percent": {"Cu 3d": 48, "S 3p": 34, "Se 4p": 13, "Sn 5p": 1, "Zn 3d": 1, "the rest": 3}, "shares_within_0.3_eV_of_the_conduction_band_bottom_percent": {"S 3p": 25, "Sn 5s": 20, "Se 4p": 11, "Cu 3d": 9, "the rest": 36}, "shares_of_the_highest_filled_state_percent": {"Cu 3d": 47, "S 3p": 39, "Se 4p": 11, "Zn 3d": 1, "the rest": 2}, "shares_of_the_lowest_empty_state_percent": {"Sn 5s": 21, "S 3p": 17, "Se 4p": 9, "Cu 3d": 6, "the rest": 47}}, "ground_state": {"method": "r²SCAN", "program": "our DFT code", "energy_above_hull_meV_per_atom": 13, "magnetic_order": "none"}, "notes_on_the_results": {"notes": ["Part of Sn 5p lies far down, among the s bands, which pull its lower mark down to −14.0 eV, and can pull its centre too, which comes out at −6.52 eV, so neither is given as a value."]}, "run_times": {"this_property": ["Our DFT code, r²SCAN single point with density of states (8 atoms, 6×6×6 k-mesh, 1,440-point k-mesh for the density of states): 81 s on 16 vCPUs (AMD EPYC)."]}}